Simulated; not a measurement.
{"formula": "C6H9BBr3P", "space_group": "P2_1/c", "property": "band gap", "method": {"name": "HSE06, without phonons or spin–orbit coupling, but for the values that name the coupling", "program": "dft", "known_error": "In our tests on crystals of molecules or rare-gas atoms, HSE06's gap was 2 to 4.6 eV narrower than our G₀W₀'s and 3.8 narrower than one measured band gap, though 0.3 above one edge of absorption."}, "notes": ["HSE06's band edges were sought on its k-mesh, at points where the ground state's bands lie at or near their edges, and where its own levels pointed to a narrower gap. So a place that symmetry doesn't fix is usually taken from those bands, and is only rough.", "Coordinates of k are in the reciprocal axes of the conventional cell."], "structure": {"cell": {"a": 6.698, "b": 11.14, "c": 15.69, "beta": 111.39}, "sites": [["C", "4e", 0.0079, 0.2144, 0.1278], ["C", "4e", 0.0362, 0.2284, 0.5587], ["C", "4e", 0.3855, 0.1083, 0.0725], ["C", "4e", 0.4492, 0.0735, 0.6568], ["C", "4e", 0.4557, 0.1335, 0.5846], ["C", "4e", 0.456, 0.5961, 0.3467], ["H", "4e", 0.0781, 0.6627, 0.9826], ["H", "4e", 0.1216, 0.1489, 0.1694], ["H", "4e", 0.1311, 0.7322, 0.3545], ["H", "4e", 0.3189, 0.0314, 0.0286], ["H", "4e", 0.3288, 0.0922, 0.686], ["H", "4e", 0.3873, 0.5084, 0.3236], ["H", "4e", 0.3897, 0.6717, 0.3017], ["H", "4e", 0.4241, 0.614, 0.945], ["H", "4e", 0.435, 0.5034, 0.8118], ["B", "4e", 0.1932, 0.2394, 0.3978], ["P", "4e", 0.2681, 0.2493, 0.5296], ["Br", "4e", 0.0176, 0.6285, 0.66], ["Br", "4e", 0.0616, 0.0758, 0.3596], ["Br", "4e", 0.4683, 0.2409, 0.8741]], "relaxed_in": "r²SCAN+rVV10", "starting_structure": "a measured one from the Crystallography Open Database"}, "values": {"band_gap_eV": 5.0, "gap_type": "indirect, but nearly direct", "valence_top_at": "Γ", "conduction_bottom_at": "near k = (0.5, 0.34, 0)", "least_direct_gap_eV": 5.01, "least_direct_gap_at": "near k = (0.5, 0.34, 0)", "band_gap_with_spin_orbit_eV": 4.96}, "ground_state": {"method": "r²SCAN+rVV10", "program": "dft", "energy_above_hull_meV_per_atom": 176, "band_gap_eV": 4.09, "magnetic_order": "none"}, "notes_on_the_results": {"notes": ["The gap with spin–orbit coupling is HSE06's, less the 0.04 eV that the coupling takes from the gap in r²SCAN on this structure."]}, "run_times": {"this_property": ["HSE06 single point with band energies (80 atoms, 6 k-points, bands at 9 k-points): 77 s on 32 vCPUs (Intel Xeon).", "r²SCAN single point, 2 runs (80 atoms): 9 s (8 k-points) and 27 s (40 k-points) on 16 vCPUs.", "r²SCAN single point with band energies, 3 runs (80 atoms, 8 k-points): from 21 s (bands at 16 k-points) to 46 s (bands at 37 k-points) on 16 vCPUs (Intel Xeon), summing to 96 s.", "r²SCAN+SOC single point with band energies (80 atoms, 8 k-points, with a search for the band edges over many further k-points): 49 s on 16 vCPUs (Intel Xeon).", "Together these used 89 vCPU-minutes.", "Of these, the runs added for a study of the band edges with spin–orbit coupling (methods run: r²SCAN, r²SCAN+SOC) used 48 vCPU-minutes.", "A calculation may also rest on runs that weren't added for it."]}}